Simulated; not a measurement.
{"material": "Mo₃S₄ on 6H-SiC(000-1)", "family": "contacts to silicon carbide", "design": {"semiconductor": "6H-SiC", "face": "(000-1)", "contact": "Mo3S4"}, "name": "Mo₃S₄ on 6H-SiC(000-1)", "semiconductor": "6H-SiC", "semiconductor_face": "(000-1)", "contact": "Mo3S4", "contact_structure": "relaxed from COD 1539033", "contact_space_group": "R-3", "spin": "none, so any magnetic order is left out", "terminating_element": null, "segregated_element": null, "method": "Periodic cells of alternating semiconductor and contact, each with two interfaces and its own orientation of the contact, which takes the strain. The learned potential PET-MAD chose each cell's endings and arrangement. Our DFT code then relaxed all but the semiconductor's middle in r²SCAN (PAW, 480 eV). A barrier joins r²SCAN's Fermi level to the bulk's HSE06 band edges through the electrostatic potential in that middle, with spin–orbit coupling in the valence edge. It is the named face's, and the interface energy is the mean of that face's and the opposite one's. The interface energy is against the bulk semiconductor and the strained contact, whose strain energy is the learned potential's, at the chemical potentials given, which are in the middle of any range that is left free, and against the pure element for any added atoms. That with no reservoir has each cell at the potentials that favour it least, of those that the two crystals allow. A relaxation has settled once its forces are under 0.12 eV/Å and the next step promises under 0.03 eV, or once they are under 0.35 eV/Å and two steps have gained under 0.03 eV.", "check_against_measurements": {"summary": "This method failed its comparison with measurements on such contacts. Against 8 published barriers of cleanly laid or reacted contacts on bare 6H-SiC, it was 0.39 eV off (root mean square), and 0.18 eV too high on average. Seven more, on oxygen-covered 3C-SiC, were 0.71 eV too low. Over all 15, the difference between two contacts was 0.51 eV off, which is worse than the 0.41 eV of predicting none, and had the right sign in only 12 of 23 pairs that differ by 0.2 eV or more. Most compounds, and interface energies, are unchecked. The calculated gaps are 0.11 to 0.14 eV under the measured ones in Hara's thesis (Kyoto University). So these values are this method's, and aren't known to be a real contact's.", "properties": {}}, "notes": ["on this polar face the barrier is rough, as the potential's slope in the semiconductor's middle is followed in a straight line to the face", "every interface is clean and at 0 K; the search lets the outer 3 to 4 Å of each crystal mix, which for a reactive metal can take up most or all of the contact, as that may be only 11 Å thick", "the search is short and can miss the lowest arrangement, and the barriers have no image lowering or band bending", "the k-mesh is shifted to leave out the zone's centre, so states at a band's very edge aren't sampled; a negative barrier means that the Fermi level lies in the band, and its size is rough", "VASP supplied the band edges' small steps from the k-mesh to the true extrema, and the spin–orbit shift", "the search could add or remove outer atoms, so the element that meets the contact needn't be the one that usually ends this face"], "electron_barrier_eV": 1.4, "hole_barrier_eV": 1.51, "hse06_band_gap_eV": 2.91, "interface_energy_J_per_m2": 1.93, "interface_energy_with_no_reservoir_J_per_m2": 2.44, "values_are": "means over the cells", "cells_without_a_result": 0, "barrier_standard_error_eV": 0.27, "barrier_standard_error_is": "from these cells' scatter", "chemical_potentials_against_the_elements_eV": {"Si": -0.36, "C": -0.36, "Mo": -0.92, "S": -0.69}, "cells": [{"contact_face": "(0001)", "contact_strains_percent": [-0.2, -0.2], "area_angstrom2": 73.8, "formula": "C72Mo24S33Si82", "electron_barrier_eV": 1.13, "hole_barrier_eV": 1.78, "interface_energy_J_per_m2": 1.94, "rough_electron_barrier_at_the_opposite_face_eV": 0.65, "k_mesh": [4, 4, 1], "largest_force_eV_per_angstrom": 0.201, "relaxation_settled": true, "thickest_mixed_layer_angstrom": 0.3, "contact_atoms": 57, "contact_atoms_over_3.6_angstrom_from_the_semiconductors": 40, "structure_from_the_learned_potential": {"lattice_angstrom": [[9.23, 0.0, 0.0], [4.615, 7.993, 0.0], [-1.567, 0.753, 37.083]], "species": ["S", "S", "S", "S", "Mo", "Mo", "Mo", "Mo", "Mo", "Mo", "Si", "S", "S", "S", "S", "S", "Si", "Si", "Si", "Si", "Si", "Si", "Si", "Si", "Si", "C", "C", "C", "C", "C", "C", "C", "C", "C", "Si", "Si", "Si", "Si", "Si", "Si", "Si", "Si", "Si", "C", "C", "C", "C", "C", "C", "C", "C", "C", "Si", "Si", "Si", "Si", "Si", "Si", "Si", "Si", "Si", "C", "C", "C", "C", "C", "C", "C", "C", "C", "Si", "Si", "Si", "Si", "Si", "Si", "Si", "Si", "Si", "C", "C", "C", "C", "C", "C", "C", "C", "C", "Si", "Si", "Si", "Si", "Si", "Si", "Si", "Si", "Si", "C", "C", "C", "C", "C", "C", "C", "C", "C", "Si", "Si", "Si", "Si", "Si", "Si", "Si", "Si", "Si", "C", "C", "C", "C", "C", "C", "C", "C", "C", "Si", "Si", "Si", "Si", "Si", "Si", "Si", "Si", "Si", "C", "C", "C", "C", "C", "C", "C", "C", "C", "Si", "Si", "Si", "Si", "Si", "Si", "Si", "Si", "Si", "C", "C", "C", "C", "C", "C", "C", "C", "C", "Si", "Si", "Si", "Si", "Si", "Si", "Si", "Si", "Si", "S", "S", "S", "S", "Mo", "Mo", "Mo", "Mo", "Mo", "Mo", "S", "S", "S", "S", "S", "S", "S", "S", "Mo", "Mo", "Mo", "Mo", "Mo", "Mo", "S", "S", "S", "S", "S", "S", "S", "S", "Mo", "Mo", "Mo", "Mo", "Mo", "Mo", "S", "S", "S", "S"], "cartesian_positions_angstrom": [[9.33, 7.246, -14.745], [7.69, 4.366, -14.601], [12.71, 7.101, -14.491], [3.161, 2.213, -14.453], [5.553, 5.823, -14.324], [3.179, 4.635, -14.3], [5.428, 3.147, -14.238], [8.545, 6.02, -12.914], [10.875, 7.159, -12.872], [3.971, 0.597, -12.846], [7.718, 3.38, -12.672], [6.497, 7.335, -12.556], [9.268, 1.914, -12.526], [10.622, 4.777, -12.525], [6.138, 1.514, -12.432], [4.69, 4.563, -12.456], [3.127, 1.721, -10.546], [12.229, 7.13, -10.537], [9.256, 7.114, -10.453], [7.692, 4.412, -10.399], [6.163, 7.124, -10.371], [9.237, 1.786, -10.369], [10.763, 4.472, -10.327], [4.604, 4.461, -10.308], [6.147, 1.76, -10.23], [4.591, 6.257, -9.826], [3.071, 3.53, -9.823], [7.689, 6.204, -9.804], [1.551, 0.9, -9.794], [9.232, 3.556, -9.758], [7.708, 0.896, -9.75], [6.144, 3.56, -9.757], [4.62, 0.878, -9.708], [10.76, 6.218, -9.722], [4.603, 6.238, -7.896], [1.548, 0.894, -7.89], [3.076, 3.54, -7.89], [7.696, 6.214, -7.88], [7.699, 0.883, -7.859], [10.766, 6.226, -7.856], [9.228, 3.56, -7.853], [4.614, 0.876, -7.841], [6.154, 3.561, -7.842], [6.146, 5.342, -7.269], [3.081, 5.323, -7.271], [7.686, 7.987, -7.254], [1.54, 2.666, -7.261], [4.613, 2.665, -7.253], [0.01, 0.007, -7.257], [7.692, 2.667, -7.247], [9.224, 5.332, -7.243], [6.162, 0.002, -7.231], [0.004, 0.002, -5.352], [1.542, 2.665, -5.351], [3.08, 5.328, -5.358], [3.075, -0.002, -5.35], [4.613, 2.666, -5.347], [6.151, 5.336, -5.354], [6.158, 0.0, -5.34], [7.694, 2.666, -5.343], [9.229, 5.331, -5.345], [7.696, 0.889, -4.722], [9.233, 3.553, -4.725], [10.771, 6.215, -4.724], [1.54, 0.889, -4.726], [3.077, 3.554, -4.726], [4.614, 6.219, -4.728], [4.614, 0.888, -4.724], [6.153, 3.556, -4.728], [7.69, 6.217, -4.723], [7.692, 0.888, -2.831], [9.23, 3.553, -2.831], [10.768, 6.217, -2.831], [1.538, 0.888, -2.831], [3.077, 3.553, -2.831], [4.615, 6.217, -2.831], [4.615, 0.888, -2.831], [6.153, 3.553, -2.831], [7.692, 6.217, -2.831], [6.153, 1.776, -2.204], [7.692, 4.441, -2.204], [9.23, 7.105, -2.204], [9.23, 1.776, -2.204], [10.768, 4.441, -2.204], [12.307, 7.105, -2.204], [3.077, 1.776, -2.204], [4.615, 4.441, -2.204], [6.153, 7.105, -2.204], [6.153, 1.776, -0.317], [7.692, 4.441, -0.317], [9.23, 7.105, -0.317], [9.23, 1.776, -0.317], [10.768, 4.441, -0.317], [12.307, 7.105, -0.317], [3.077, 1.776, -0.317], [4.615, 4.441, -0.317], [6.153, 7.105, -0.317], [0.0, 0.0, 0.307], [1.538, 2.664, 0.307], [3.077, 5.329, 0.307], [3.077, 0.0, 0.307], [4.615, 2.664, 0.307], [6.153, 5.329, 0.307], [6.153, 0.0, 0.307], [7.692, 2.664, 0.307], [9.23, 5.329, 0.307], [0.0, 0.0, 2.2], [1.538, 2.664, 2.2], [3.077, 5.329, 2.2], [3.077, 0.0, 2.2], [4.615, 2.664, 2.2], [6.153, 5.329, 2.2], [6.153, 0.0, 2.2], [7.692, 2.664, 2.2], [9.23, 5.329, 2.2], [6.153, 1.776, 2.831], [7.692, 4.441, 2.831], [9.23, 7.105, 2.831], [9.23, 1.776, 2.831], [10.768, 4.441, 2.831], [12.307, 7.105, 2.831], [3.077, 1.776, 2.831], [4.615, 4.441, 2.831], [6.153, 7.105, 2.831], [6.157, 1.769, 4.709], [7.681, 4.442, 4.71], [9.235, 7.102, 4.723], [9.225, 1.782, 4.697], [10.77, 4.456, 4.72], [12.32, 7.092, 4.726], [3.078, 1.78, 4.71], [4.605, 4.431, 4.722], [6.153, 7.094, 4.716], [7.7, 0.872, 5.329], [9.232, 3.566, 5.314], [10.779, 6.233, 5.395], [1.532, 0.89, 5.308], [3.056, 3.551, 5.372], [4.63, 6.194, 5.39], [4.619, 0.885, 5.337], [6.139, 3.548, 5.337], [7.691, 6.213, 5.36], [1.51, 0.882, 7.159], [9.222, 3.576, 7.178], [7.711, 0.869, 7.204], [4.612, 0.893, 7.214], [6.132, 3.525, 7.22], [7.698, 6.217, 7.252], [3.041, 3.538, 7.275], [4.654, 6.175, 7.305], [10.787, 6.258, 7.315], [7.703, 2.654, 7.718], [3.059, 0.01, 7.805], [4.579, 2.657, 7.846], [4.632, 7.964, 7.846], [9.253, 5.346, 7.864], [3.084, 5.318, 7.909], [10.706, 2.654, 7.877], [6.167, 0.061, 7.942], [6.207, 5.274, 7.946], [2.751, 0.56, 9.569], [7.725, 2.644, 9.579], [10.12, 2.304, 9.698], [6.883, 4.879, 9.719], [4.908, 7.966, 9.734], [6.154, 0.857, 9.73], [4.339, 2.368, 9.742], [9.174, 5.292, 9.765], [3.112, 5.28, 9.796], [7.832, 7.737, 11.473], [11.185, 7.836, 11.594], [5.912, 4.981, 11.628], [10.704, 2.967, 11.672], [4.052, 6.582, 11.697], [10.772, 5.424, 11.714], [3.753, 3.872, 11.738], [2.477, 1.271, 13.265], [6.857, 6.601, 13.287], [9.339, 7.839, 13.285], [0.336, 0.155, 13.389], [4.723, 2.277, 13.391], [8.962, 5.395, 13.404], [3.118, 5.333, 13.56], [7.761, 2.611, 14.942], [1.965, 2.491, 15.262], [10.573, 7.665, 15.309], [6.106, 5.623, 15.323], [1.605, 0.038, 15.548], [4.009, 1.216, 15.544], [8.432, 6.543, 15.548], [9.286, 2.498, 16.817], [6.916, 1.347, 16.828], [7.096, 3.965, 16.837], [4.971, 2.821, 17.132], [8.961, 0.078, 17.121], [9.354, 4.905, 17.122], [7.757, 7.933, 17.409], [3.132, 5.27, 18.632], [6.548, 5.129, 18.919], [10.558, 2.392, 18.915], [6.161, 0.306, 18.917], [6.247, 2.703, 19.224], [8.606, 3.869, 19.212], [8.435, 1.24, 19.205], [4.636, 5.122, 20.493], [2.288, 3.996, 20.518], [11.694, 6.667, 20.499], [9.555, 5.549, 20.774], [4.318, 2.681, 20.809], [4.781, 7.555, 20.738], [7.779, 2.591, 21.09]]}, "structure_relaxed_in_r2scan": {"lattice_angstrom": [[9.23, 0.0, 0.0], [4.615, 7.993, 0.0], [-1.53, 0.722, 37.115]], "species": ["S", "S", "S", "S", "Mo", "Mo", "Mo", "Mo", "Mo", "Mo", "Si", "S", "S", "S", "S", "S", "Si", "Si", "Si", "Si", "Si", "Si", "Si", "Si", "Si", "C", "C", "C", "C", "C", "C", "C", "C", "C", "Si", "Si", "Si", "Si", "Si", "Si", "Si", "Si", "Si", "C", "C", "C", "C", "C", "C", "C", "C", "C", "Si", "Si", "Si", "Si", "Si", "Si", "Si", "Si", "Si", "C", "C", "C", "C", "C", "C", "C", "C", "C", "Si", "Si", "Si", "Si", "Si", "Si", "Si", "Si", "Si", "C", "C", "C", "C", "C", "C", "C", "C", "C", "Si", "Si", "Si", "Si", "Si", "Si", "Si", "Si", "Si", "C", "C", "C", "C", "C", "C", "C", "C", "C", "Si", "Si", "Si", "Si", "Si", "Si", "Si", "Si", "Si", "C", "C", "C", "C", "C", "C", "C", "C", "C", "Si", "Si", "Si", "Si", "Si", "Si", "Si", "Si", "Si", "C", "C", "C", "C", "C", "C", "C", "C", "C", "Si", "Si", "Si", "Si", "Si", "Si", "Si", "Si", "Si", "C", "C", "C", "C", "C", "C", "C", "C", "C", "Si", "Si", "Si", "Si", "Si", "Si", "Si", "Si", "Si", "S", "S", "S", "S", "Mo", "Mo", "Mo", "Mo", "Mo", "Mo", "S", "S", "S", "S", "S", "S", "S", "S", "Mo", "Mo", "Mo", "Mo", "Mo", "Mo", "S", "S", "S", "S", "S", "S", "S", "S", "Mo", "Mo", "Mo", "Mo", "Mo", "Mo", "S", "S", "S", "S"], "cartesian_positions_angstrom": [[9.312, 7.232, -14.721], [7.658, 4.414, -14.532], [12.696, 7.099, -14.482], [3.1, 2.21, -14.465], [5.516, 5.832, -14.306], [3.13, 4.607, -14.3], [5.39, 3.135, -14.283], [8.534, 6.057, -12.842], [10.834, 7.16, -12.846], [3.943, 0.599, -12.863], [7.696, 3.32, -12.666], [6.466, 7.35, -12.575], [9.288, 1.9, -12.536], [10.605, 4.778, -12.547], [6.101, 1.5, -12.405], [4.67, 4.52, -12.467], [3.128, 1.734, -10.555], [12.239, 7.119, -10.54], [9.266, 7.116, -10.447], [7.692, 4.407, -10.412], [6.152, 7.122, -10.384], [9.236, 1.78, -10.372], [10.773, 4.471, -10.342], [4.6, 4.457, -10.324], [6.145, 1.764, -10.23], [4.6, 6.244, -9.822], [3.071, 3.535, -9.815], [7.685, 6.207, -9.813], [1.554, 0.895, -9.796], [9.237, 3.556, -9.767], [7.704, 0.894, -9.75], [6.139, 3.562, -9.749], [4.626, 0.873, -9.702], [10.763, 6.21, -9.712], [4.605, 6.235, -7.901], [1.544, 0.89, -7.898], [3.073, 3.542, -7.896], [7.693, 6.21, -7.889], [7.696, 0.88, -7.866], [10.767, 6.219, -7.858], [9.227, 3.56, -7.866], [4.615, 0.877, -7.847], [6.15, 3.558, -7.845], [6.146, 5.338, -7.26], [3.083, 5.324, -7.261], [7.686, 7.984, -7.255], [1.537, 2.663, -7.261], [4.608, 2.664, -7.245], [0.006, 0.003, -7.251], [7.691, 2.666, -7.243], [9.222, 5.33, -7.239], [6.16, -0.003, -7.226], [0.001, -0.0, -5.355], [1.54, 2.662, -5.358], [3.08, 5.328, -5.36], [3.074, -0.002, -5.356], [4.609, 2.665, -5.35], [6.152, 5.333, -5.357], [6.157, -0.002, -5.344], [7.692, 2.667, -5.348], [9.225, 5.329, -5.348], [7.694, 0.89, -4.718], [9.233, 3.552, -4.721], [10.769, 6.214, -4.72], [1.539, 0.887, -4.723], [3.074, 3.554, -4.722], [4.616, 6.217, -4.722], [4.614, 0.886, -4.721], [6.149, 3.554, -4.724], [7.689, 6.219, -4.719], [7.692, 0.888, -2.831], [9.23, 3.553, -2.831], [10.768, 6.217, -2.831], [1.538, 0.888, -2.831], [3.077, 3.553, -2.831], [4.615, 6.217, -2.831], [4.615, 0.888, -2.831], [6.153, 3.553, -2.831], [7.692, 6.217, -2.831], [6.153, 1.776, -2.204], [7.692, 4.441, -2.204], [9.23, 7.105, -2.204], [9.23, 1.776, -2.204], [10.768, 4.441, -2.204], [12.307, 7.105, -2.204], [3.077, 1.776, -2.204], [4.615, 4.441, -2.204], [6.153, 7.105, -2.204], [6.153, 1.776, -0.317], [7.692, 4.441, -0.317], [9.23, 7.105, -0.317], [9.23, 1.776, -0.317], [10.768, 4.441, -0.317], [12.307, 7.105, -0.317], [3.077, 1.776, -0.317], [4.615, 4.441, -0.317], [6.153, 7.105, -0.317], [0.0, 0.0, 0.307], [1.538, 2.664, 0.307], [3.077, 5.329, 0.307], [3.077, 0.0, 0.307], [4.615, 2.664, 0.307], [6.153, 5.329, 0.307], [6.153, 0.0, 0.307], [7.692, 2.664, 0.307], [9.23, 5.329, 0.307], [0.0, 0.0, 2.2], [1.538, 2.664, 2.2], [3.077, 5.329, 2.2], [3.077, 0.0, 2.2], [4.615, 2.664, 2.2], [6.153, 5.329, 2.2], [6.153, 0.0, 2.2], [7.692, 2.664, 2.2], [9.23, 5.329, 2.2], [6.153, 1.776, 2.831], [7.692, 4.441, 2.831], [9.23, 7.105, 2.831], [9.23, 1.776, 2.831], [10.768, 4.441, 2.831], [12.307, 7.105, 2.831], [3.077, 1.776, 2.831], [4.615, 4.441, 2.831], [6.153, 7.105, 2.831], [6.156, 1.774, 4.716], [7.68, 4.447, 4.716], [9.233, 7.102, 4.732], [9.225, 1.778, 4.702], [10.772, 4.457, 4.722], [12.318, 7.091, 4.734], [3.078, 1.783, 4.717], [4.604, 4.442, 4.731], [6.154, 7.098, 4.728], [7.697, 0.871, 5.324], [9.23, 3.563, 5.295], [10.777, 6.232, 5.385], [1.534, 0.892, 5.309], [3.061, 3.556, 5.362], [4.632, 6.204, 5.398], [4.618, 0.887, 5.335], [6.137, 3.554, 5.335], [7.69, 6.216, 5.366], [1.512, 0.886, 7.168], [9.218, 3.581, 7.155], [7.713, 0.87, 7.205], [4.604, 0.898, 7.216], [6.124, 3.536, 7.224], [7.702, 6.218, 7.276], [3.045, 3.554, 7.27], [4.647, 6.197, 7.335], [10.782, 6.242, 7.314], [7.696, 2.655, 7.711], [3.059, 0.013, 7.829], [4.577, 2.661, 7.851], [4.633, 7.993, 7.865], [9.253, 5.33, 7.854], [3.084, 5.324, 7.924], [10.708, 2.66, 7.83], [6.16, 0.047, 7.916], [6.201, 5.281, 7.958], [2.758, 0.622, 9.586], [7.649, 2.603, 9.582], [10.08, 2.555, 9.648], [6.864, 4.802, 9.716], [4.908, 8.152, 9.77], [6.121, 0.802, 9.69], [4.35, 2.372, 9.764], [9.226, 5.037, 9.763], [3.124, 5.313, 9.81], [7.872, 7.673, 11.43], [11.181, 7.802, 11.554], [5.915, 5.028, 11.624], [10.75, 2.945, 11.712], [4.098, 6.601, 11.693], [10.824, 5.435, 11.761], [3.752, 3.884, 11.749], [2.507, 1.271, 13.237], [6.914, 6.575, 13.278], [9.377, 7.825, 13.259], [0.387, 0.152, 13.398], [4.773, 2.26, 13.393], [9.006, 5.381, 13.444], [3.189, 5.377, 13.606], [7.799, 2.606, 14.975], [1.998, 2.474, 15.257], [10.59, 7.696, 15.311], [6.166, 5.638, 15.344], [1.617, 0.054, 15.536], [4.066, 1.241, 15.534], [8.47, 6.542, 15.55], [9.339, 2.489, 16.825], [6.937, 1.313, 16.839], [7.112, 3.977, 16.838], [5.01, 2.811, 17.142], [9.013, 0.082, 17.152], [9.376, 4.897, 17.127], [7.789, 7.959, 17.38], [3.174, 5.259, 18.705], [6.576, 5.132, 18.926], [10.594, 2.366, 18.93], [6.21, 0.286, 18.934], [6.271, 2.7, 19.215], [8.639, 3.848, 19.201], [8.475, 1.205, 19.239], [4.706, 5.119, 20.537], [2.32, 3.971, 20.562], [11.692, 6.655, 20.548], [9.594, 5.486, 20.768], [4.364, 2.675, 20.792], [4.763, 7.529, 20.762], [7.796, 2.58, 21.082]]}}, {"contact_face": "(02-21)", "contact_strains_percent": [2.8, -0.2], "area_angstrom2": 73.8, "formula": "C72Mo20S30Si80", "electron_barrier_eV": 1.67, "hole_barrier_eV": 1.24, "interface_energy_J_per_m2": 1.92, "rough_electron_barrier_at_the_opposite_face_eV": 0.56, "k_mesh": [4, 4, 1], "largest_force_eV_per_angstrom": 0.107, "relaxation_settled": true, "thickest_mixed_layer_angstrom": 0.0, "contact_atoms": 50, "contact_atoms_over_3.6_angstrom_from_the_semiconductors": 33, "structure_from_the_learned_potential": {"lattice_angstrom": [[9.23, 0.0, 0.0], [4.615, 7.993, 0.0], [-4.736, -1.901, 35.964]], "species": ["Mo", "S", "S", "Mo", "S", "Mo", "Mo", "S", "S", "S", "S", "S", "Si", "Si", "Si", "Si", "Si", "Si", "Si", "Si", "Si", "C", "C", "C", "C", "C", "C", "C", "C", "C", "Si", "Si", "Si", "Si", "Si", "Si", "Si", "Si", "Si", "C", "C", "C", "C", "C", "C", "C", "C", "C", "Si", "Si", "Si", "Si", "Si", "Si", "Si", "Si", "Si", "C", "C", "C", "C", "C", "C", "C", "C", "C", "Si", "Si", "Si", "Si", "Si", "Si", "Si", "Si", "Si", "C", "C", "C", "C", "C", "C", "C", "C", "C", "Si", "Si", "Si", "Si", "Si", "Si", "Si", "Si", "Si", "C", "C", "C", "C", "C", "C", "C", "C", "C", "Si", "Si", "Si", "Si", "Si", "Si", "Si", "Si", "Si", "C", "C", "C", "C", "C", "C", "C", "C", "C", "Si", "Si", "Si", "Si", "Si", "Si", "Si", "Si", "Si", "C", "C", "C", "C", "C", "C", "C", "C", "C", "Si", "Si", "Si", "Si", "Si", "Si", "Si", "Si", "Si", "C", "C", "C", "C", "C", "C", "C", "C", "C", "Si", "Si", "Si", "Si", "Si", "Si", "Si", "Si", "S", "S", "S", "Mo", "Mo", "S", "Mo", "S", "S", "Mo", "S", "Mo", "S", "Mo", "S", "S", "Mo", "S", "S", "Mo", "Mo", "S", "S", "Mo", "Mo", "S", "S", "Mo", "S", "S", "Mo", "S", "S", "Mo", "Mo", "S", "S", "Mo"], "cartesian_positions_angstrom": [[1.577, 0.524, -14.41], [6.93, 4.041, -14.524], [3.486, 4.386, -14.285], [7.693, 6.32, -14.084], [3.934, 0.598, -13.761], [10.755, 4.701, -13.031], [2.916, 2.561, -12.873], [9.736, 2.275, -12.741], [5.805, 6.899, -12.586], [11.604, 6.982, -12.521], [5.212, 3.106, -12.117], [8.716, 5.528, -12.058], [9.272, 1.831, -10.493], [12.199, 7.075, -10.491], [10.87, 4.441, -10.489], [3.054, 1.81, -10.468], [6.102, 7.091, -10.396], [6.08, 1.88, -10.392], [4.674, 4.335, -10.317], [9.21, 7.003, -10.326], [7.788, 4.525, -10.233], [7.675, 0.927, -9.983], [4.562, 6.176, -9.874], [4.599, 0.858, -9.87], [1.514, 0.883, -9.838], [9.299, 3.559, -9.772], [10.756, 6.185, -9.705], [3.117, 3.538, -9.702], [6.256, 3.599, -9.654], [7.626, 6.274, -9.642], [7.688, 0.902, -7.956], [1.533, 0.894, -7.909], [4.588, 6.2, -7.906], [4.612, 0.884, -7.905], [9.26, 3.549, -7.863], [10.762, 6.204, -7.848], [3.089, 3.548, -7.843], [6.19, 3.566, -7.793], [7.662, 6.242, -7.785], [13.831, 7.99, -7.32], [6.159, 0.009, -7.292], [4.636, 2.654, -7.256], [7.724, 2.652, -7.252], [1.549, 2.655, -7.251], [3.071, 0.03, -7.246], [9.216, 5.326, -7.232], [3.073, 5.325, -7.238], [6.127, 5.344, -7.216], [-0.006, 0.0, -5.376], [1.542, 2.66, -5.348], [3.078, 5.329, -5.344], [3.077, 0.014, -5.344], [4.622, 2.658, -5.347], [6.142, 5.337, -5.326], [6.157, 0.006, -5.367], [7.706, 2.655, -5.346], [9.228, 5.327, -5.335], [7.694, 0.883, -4.731], [9.235, 3.55, -4.72], [10.768, 6.222, -4.729], [1.53, 0.885, -4.73], [3.081, 3.549, -4.726], [4.608, 6.226, -4.721], [4.62, 0.887, -4.725], [6.161, 3.55, -4.726], [7.689, 6.224, -4.722], [7.692, 0.888, -2.831], [9.23, 3.553, -2.831], [10.768, 6.217, -2.831], [1.538, 0.888, -2.831], [3.077, 3.553, -2.831], [4.615, 6.217, -2.831], [4.615, 0.888, -2.831], [6.153, 3.553, -2.831], [7.692, 6.217, -2.831], [6.153, 1.776, -2.204], [7.692, 4.441, -2.204], [9.23, 7.105, -2.204], [9.23, 1.776, -2.204], [10.768, 4.441, -2.204], [12.307, 7.105, -2.204], [3.077, 1.776, -2.204], [4.615, 4.441, -2.204], [6.153, 7.105, -2.204], [6.153, 1.776, -0.317], [7.692, 4.441, -0.317], [9.23, 7.105, -0.317], [9.23, 1.776, -0.317], [10.768, 4.441, -0.317], [12.307, 7.105, -0.317], [3.077, 1.776, -0.317], [4.615, 4.441, -0.317], [6.153, 7.105, -0.317], [0.0, 0.0, 0.307], [1.538, 2.664, 0.307], [3.077, 5.329, 0.307], [3.077, 0.0, 0.307], [4.615, 2.664, 0.307], [6.153, 5.329, 0.307], [6.153, 0.0, 0.307], [7.692, 2.664, 0.307], [9.23, 5.329, 0.307], [0.0, 0.0, 2.2], [1.538, 2.664, 2.2], [3.077, 5.329, 2.2], [3.077, 0.0, 2.2], [4.615, 2.664, 2.2], [6.153, 5.329, 2.2], [6.153, 0.0, 2.2], [7.692, 2.664, 2.2], [9.23, 5.329, 2.2], [6.153, 1.776, 2.831], [7.692, 4.441, 2.831], [9.23, 7.105, 2.831], [9.23, 1.776, 2.831], [10.768, 4.441, 2.831], [12.307, 7.105, 2.831], [3.077, 1.776, 2.831], [4.615, 4.441, 2.831], [6.153, 7.105, 2.831], [6.143, 1.769, 4.736], [7.686, 4.436, 4.724], [9.221, 7.119, 4.724], [9.224, 1.768, 4.72], [10.763, 4.437, 4.706], [12.314, 7.104, 4.722], [3.087, 1.766, 4.722], [4.624, 4.444, 4.724], [6.158, 7.106, 4.703], [7.68, 0.882, 5.376], [9.227, 3.544, 5.35], [10.768, 6.218, 5.318], [1.533, 0.884, 5.308], [3.078, 3.558, 5.32], [4.631, 6.223, 5.363], [4.624, 0.893, 5.396], [6.153, 3.541, 5.378], [7.684, 6.211, 5.319], [10.761, 6.214, 7.183], [3.075, 3.564, 7.189], [1.577, 0.85, 7.189], [7.668, 6.261, 7.21], [9.239, 3.54, 7.236], [4.649, 6.231, 7.267], [7.673, 0.863, 7.277], [6.132, 3.535, 7.286], [4.557, 0.864, 7.36], [9.219, 5.332, 7.783], [12.319, 5.36, 7.804], [1.558, 2.642, 7.796], [7.662, 7.978, 7.829], [9.233, 0.034, 7.863], [6.175, 5.299, 7.886], [7.712, 2.651, 7.906], [4.564, 2.693, 7.922], [10.759, 7.942, 7.946], [8.939, 5.707, 9.59], [1.86, 2.16, 9.592], [3.156, 5.374, 9.699], [9.352, 0.445, 9.713], [6.542, 5.105, 9.773], [4.107, 3.062, 9.774], [10.771, 7.331, 9.784], [7.808, 2.62, 9.805], [9.671, 3.74, 10.57], [4.947, 6.458, 10.627], [5.034, 0.861, 11.001], [6.01, 3.091, 11.442], [7.476, 0.876, 11.713], [7.124, 5.148, 12.296], [8.448, 3.221, 12.665], [4.044, 3.252, 12.891], [9.635, 1.115, 12.9], [5.299, 1.19, 13.416], [11.467, 7.303, 13.477], [6.155, 3.76, 13.995], [8.086, 7.535, 14.056], [7.677, 1.398, 14.436], [5.24, 5.839, 14.901], [8.446, 3.703, 14.986], [1.374, 0.163, 15.124], [5.653, 2.06, 15.669], [2.184, 2.396, 15.64], [7.508, 5.92, 15.878], [3.706, 0.611, 16.238], [8.623, 0.469, 16.553], [9.612, 6.602, 16.882], [5.29, 6.464, 17.237], [1.49, 1.179, 17.594], [6.815, 4.686, 17.83], [3.379, 4.958, 17.765], [7.651, 6.897, 18.346], [9.803, 3.307, 18.643], [3.739, 1.252, 18.577], [10.538, 5.657, 18.983], [5.563, 7.6, 19.394], [11.332, 7.866, 19.591], [2.865, 3.328, 19.506], [3.699, 6.055, 19.905], [8.607, 5.966, 20.488], [4.981, 3.941, 20.607], [9.84, 3.91, 20.965]]}, "structure_relaxed_in_r2scan": {"lattice_angstrom": [[9.23, 0.0, 0.0], [4.615, 7.993, 0.0], [-4.645, -1.859, 35.936]], "species": ["Mo", "S", "S", "Mo", "S", "Mo", "Mo", "S", "S", "S", "S", "S", "Si", "Si", "Si", "Si", "Si", "Si", "Si", "Si", "Si", "C", "C", "C", "C", "C", "C", "C", "C", "C", "Si", "Si", "Si", "Si", "Si", "Si", "Si", "Si", "Si", "C", "C", "C", "C", "C", "C", "C", "C", "C", "Si", "Si", "Si", "Si", "Si", "Si", "Si", "Si", "Si", "C", "C", "C", "C", "C", "C", "C", "C", "C", "Si", "Si", "Si", "Si", "Si", "Si", "Si", "Si", "Si", "C", "C", "C", "C", "C", "C", "C", "C", "C", "Si", "Si", "Si", "Si", "Si", "Si", "Si", "Si", "Si", "C", "C", "C", "C", "C", "C", "C", "C", "C", "Si", "Si", "Si", "Si", "Si", "Si", "Si", "Si", "Si", "C", "C", "C", "C", "C", "C", "C", "C", "C", "Si", "Si", "Si", "Si", "Si", "Si", "Si", "Si", "Si", "C", "C", "C", "C", "C", "C", "C", "C", "C", "Si", "Si", "Si", "Si", "Si", "Si", "Si", "Si", "Si", "C", "C", "C", "C", "C", "C", "C", "C", "C", "Si", "Si", "Si", "Si", "Si", "Si", "Si", "Si", "S", "S", "S", "Mo", "Mo", "S", "Mo", "S", "S", "Mo", "S", "Mo", "S", "Mo", "S", "S", "Mo", "S", "S", "Mo", "Mo", "S", "S", "Mo", "Mo", "S", "S", "Mo", "S", "S", "Mo", "S", "S", "Mo", "Mo", "S", "S", "Mo"], "cartesian_positions_angstrom": [[1.53, 0.382, -14.426], [6.924, 3.96, -14.543], [3.459, 4.326, -14.365], [7.686, 6.202, -14.03], [3.846, 0.434, -13.596], [10.771, 4.644, -12.961], [2.918, 2.544, -12.995], [9.721, 2.257, -12.78], [5.77, 6.792, -12.583], [11.617, 6.966, -12.538], [5.18, 3.124, -12.133], [8.744, 5.478, -12.038], [9.28, 1.829, -10.502], [12.19, 7.072, -10.495], [10.879, 4.447, -10.455], [3.061, 1.826, -10.514], [6.1, 7.08, -10.397], [6.076, 1.879, -10.406], [4.662, 4.344, -10.31], [9.217, 7.01, -10.316], [7.787, 4.512, -10.226], [7.676, 0.926, -9.983], [4.554, 6.185, -9.849], [4.595, 0.865, -9.865], [1.524, 0.879, -9.85], [9.301, 3.55, -9.762], [10.758, 6.193, -9.684], [3.121, 3.535, -9.688], [6.252, 3.597, -9.657], [7.626, 6.268, -9.646], [7.685, 0.905, -7.954], [1.536, 0.893, -7.922], [4.584, 6.2, -7.9], [4.61, 0.886, -7.911], [9.26, 3.545, -7.868], [10.763, 6.206, -7.841], [3.092, 3.551, -7.843], [6.197, 3.569, -7.797], [7.66, 6.241, -7.796], [13.831, 7.994, -7.315], [6.156, 0.011, -7.284], [4.64, 2.659, -7.252], [7.724, 2.652, -7.243], [1.551, 2.654, -7.248], [3.071, 0.027, -7.245], [9.214, 5.326, -7.233], [3.072, 5.326, -7.224], [6.126, 5.345, -7.215], [-0.008, -0.0, -5.378], [1.542, 2.658, -5.352], [3.077, 5.33, -5.342], [3.074, 0.017, -5.348], [4.622, 2.658, -5.35], [6.142, 5.336, -5.333], [6.157, 0.009, -5.368], [7.704, 2.655, -5.347], [9.225, 5.325, -5.343], [7.694, 0.885, -4.729], [9.236, 3.55, -4.72], [10.765, 6.222, -4.728], [1.528, 0.886, -4.728], [3.08, 3.55, -4.724], [4.61, 6.225, -4.72], [4.619, 0.888, -4.723], [6.16, 3.552, -4.724], [7.689, 6.226, -4.723], [7.692, 0.888, -2.831], [9.23, 3.553, -2.831], [10.768, 6.217, -2.831], [1.538, 0.888, -2.831], [3.077, 3.553, -2.831], [4.615, 6.217, -2.831], [4.615, 0.888, -2.831], [6.153, 3.553, -2.831], [7.692, 6.217, -2.831], [6.153, 1.776, -2.204], [7.692, 4.441, -2.204], [9.23, 7.105, -2.204], [9.23, 1.776, -2.204], [10.768, 4.441, -2.204], [12.307, 7.105, -2.204], [3.077, 1.776, -2.204], [4.615, 4.441, -2.204], [6.153, 7.105, -2.204], [6.153, 1.776, -0.317], [7.692, 4.441, -0.317], [9.23, 7.105, -0.317], [9.23, 1.776, -0.317], [10.768, 4.441, -0.317], [12.307, 7.105, -0.317], [3.077, 1.776, -0.317], [4.615, 4.441, -0.317], [6.153, 7.105, -0.317], [0.0, 0.0, 0.307], [1.538, 2.664, 0.307], [3.077, 5.329, 0.307], [3.077, 0.0, 0.307], [4.615, 2.664, 0.307], [6.153, 5.329, 0.307], [6.153, 0.0, 0.307], [7.692, 2.664, 0.307], [9.23, 5.329, 0.307], [0.0, 0.0, 2.2], [1.538, 2.664, 2.2], [3.077, 5.329, 2.2], [3.077, 0.0, 2.2], [4.615, 2.664, 2.2], [6.153, 5.329, 2.2], [6.153, 0.0, 2.2], [7.692, 2.664, 2.2], [9.23, 5.329, 2.2], [6.153, 1.776, 2.831], [7.692, 4.441, 2.831], [9.23, 7.105, 2.831], [9.23, 1.776, 2.831], [10.768, 4.441, 2.831], [12.307, 7.105, 2.831], [3.077, 1.776, 2.831], [4.615, 4.441, 2.831], [6.153, 7.105, 2.831], [6.145, 1.769, 4.74], [7.685, 4.433, 4.73], [9.22, 7.122, 4.727], [9.222, 1.772, 4.724], [10.763, 4.437, 4.712], [12.311, 7.105, 4.727], [3.085, 1.768, 4.724], [4.626, 4.446, 4.73], [6.16, 7.105, 4.707], [7.679, 0.882, 5.373], [9.226, 3.545, 5.349], [10.762, 6.219, 5.314], [1.531, 0.885, 5.304], [3.08, 3.558, 5.314], [4.632, 6.227, 5.358], [4.623, 0.898, 5.394], [6.152, 3.539, 5.38], [7.685, 6.208, 5.32], [10.757, 6.219, 7.178], [3.079, 3.566, 7.182], [1.579, 0.858, 7.182], [7.667, 6.258, 7.213], [9.236, 3.534, 7.244], [4.646, 6.233, 7.266], [7.674, 0.861, 7.278], [6.134, 3.54, 7.295], [4.553, 0.868, 7.355], [9.216, 5.326, 7.777], [12.313, 5.364, 7.792], [1.563, 2.645, 7.794], [7.654, 7.977, 7.835], [9.239, 0.036, 7.86], [6.168, 5.306, 7.899], [7.711, 2.64, 7.923], [4.563, 2.696, 7.916], [10.75, 7.946, 7.939], [8.942, 5.689, 9.59], [1.873, 2.185, 9.6], [3.133, 5.399, 9.682], [9.378, 0.464, 9.693], [6.534, 5.112, 9.786], [4.101, 3.098, 9.76], [10.736, 7.316, 9.763], [7.788, 2.579, 9.831], [9.74, 3.774, 10.572], [4.902, 6.501, 10.661], [5.044, 0.825, 11.032], [5.988, 3.09, 11.379], [7.539, 0.771, 11.752], [7.116, 5.123, 12.282], [8.457, 3.206, 12.631], [4.039, 3.219, 12.91], [9.675, 1.121, 12.936], [5.332, 1.192, 13.367], [11.498, 7.314, 13.539], [6.174, 3.697, 13.959], [8.097, 7.573, 14.041], [7.695, 1.446, 14.409], [5.293, 5.85, 14.88], [8.492, 3.751, 14.93], [1.397, 0.181, 15.153], [5.653, 2.053, 15.659], [2.174, 2.403, 15.685], [7.531, 5.962, 15.862], [3.717, 0.599, 16.262], [8.634, 0.519, 16.578], [9.637, 6.608, 16.882], [5.32, 6.504, 17.228], [1.476, 1.219, 17.637], [6.868, 4.7, 17.782], [3.465, 4.988, 17.798], [7.688, 6.872, 18.389], [9.883, 3.336, 18.605], [3.737, 1.199, 18.61], [10.585, 5.675, 18.936], [5.588, 7.6, 19.412], [11.368, 7.858, 19.608], [2.933, 3.285, 19.457], [3.74, 6.052, 19.972], [8.643, 5.915, 20.46], [5.042, 3.979, 20.521], [9.924, 3.893, 20.936]]}}], "notes_on_the_results": {"notes": ["the search could add or remove atoms at the chemical potentials given, as if from a reservoir, and the interface energy includes what that gained; had the two crystals been their only source, with pure elements left over, the same cells would give 2.44 J/m², or less if those elements reacted in turn"]}, "run_times": ["structure search with the learned potential PET-MAD, 2 runs (202 to 211 atoms): 1,059 to 1,098 s each on 16 vCPUs (AMD EPYC).", "r²SCAN relaxation in our DFT code, 2 runs (202 to 211 atoms): 422 to 580 s each on 16 vCPUs (Intel Xeon).", "r²SCAN single point in our DFT code (211 atoms): 1,102 s on 16 vCPUs (Intel Xeon).", "r²SCAN single point in our DFT code (202 atoms): 399 s on 16 vCPUs (Intel Xeon)."]}